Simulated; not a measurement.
{"formula": "ScPdSn2", "space_group": "P4/mmm", "property": "orbital make-up of the electronic states", "method": {"name": "r²SCAN, with Löwdin's projections of the states", "program": "our DFT code", "known_error": "In our tests on 61 crystals, our DFT code and VASP agreed within 0.05 eV on a centre and 1 point on a share nine times in ten, but another choice of orbitals often changes a share by 10 to 60% of itself, and typically moves a centre by 0.1 eV, or by 0.3 for an early metal's d and 0.7 for a metal's p."}, "notes": ["Our DFT code projects the states on free atoms' orbitals, made orthogonal by Löwdin's method, and our own script averages over energy, so counts and shares are approximate.", "A shell's centre is the mean energy of the middle 80% of its filled states, over all its element's atoms, and its marks are the means around their 10% and 90% points. Its count includes its share of the bonds, so a formally empty shell has one too.", "Energies are from the Fermi level, and states are counted down to −12 eV, or −17 for Sc 3d, Sn 5s and Sn 5p. A shell may have gaps between its marks, so its centre is a mean and needn't be a level. Weight in a distant band can pull a mark far out, and the centre too.", "Densities of states are of both spins, and are converged to about 5%, except beside narrow peaks and in dips. Those at the Fermi level are averaged over about 0.1 eV, so beside a steep edge they take in its tail.", "The rest of the states lies in shells that aren't named, such as most elements' outer s, or in no orbital, as between the atoms. Most metals' empty p shells aren't projected on, so their neighbours' counts and shares take in part of that weight.", "The d shell of Sc is wide enough to take in part of the neighbours' states, so its weight in the filled states and at the Fermi level can be too high.", "These states are calculated without spin–orbit coupling, which would split Sn 5p.", "The remaining notes are on the crystal's structure and ground state.", "r²SCAN puts grey tin, the reference for Sn, about 0.1 eV per atom too far below white tin, the metal (against the real difference in Mehl et al., arXiv:2010.07168). So a metal's formation energy can be about 0.1 eV too high for each Sn atom, as our fit to measured intermetallics also finds, with a wide scatter. That changes its energy above the hull only where elemental Sn is a competing phase."], "values": {"filled_shells": {"Sc 3d": {"electrons_per_atom": 2.0, "centre_eV": -2.09, "lower_mark_eV": -6.1, "upper_mark_eV": -0.3}, "Pd 4d": {"electrons_per_atom": 9.4, "centre_eV": -3.04, "lower_mark_eV": -4.3, "upper_mark_eV": -1.6}, "Sn 5s": {"electrons_per_atom": 1.4, "centre_eV": -7.64, "lower_mark_eV": -10.2, "upper_mark_eV": -2.1}, "Sn 5p": {"electrons_per_atom": 2.7, "centre_eV": -3.53, "lower_mark_eV": -7.5, "upper_mark_eV": -0.9}}, "states_at_the_fermi_level_per_eV_per_atom": 0.47, "mean_states_per_eV_per_atom_in_ranges_from_the_fermi_level": {"−1.5 to 0 eV": 0.51, "−0.3 to 0 eV": 0.43, "0 to 0.3 eV": 0.48, "0 to 1.5 eV": 0.53}, "shares_at_the_fermi_level_percent": {"Sc 3d": 39, "Sn 5p": 32, "Pd 4d": 14, "Sn 5s": 7, "the rest": 8}, "states_at_the_fermi_level_per_eV_per_atom_of_its_element": {"Sc 3d": 0.74, "Pd 4d": 0.27, "Sn 5s": 0.062, "Sn 5p": 0.3}}, "structure": {"cell": {"a": 4.427, "c": 4.118}, "sites": [["Sc", "1a", 0, 0, 0], ["Pd", "1c", 0.5, 0.5, 0], ["Sn", "2e", 0, 0.5, 0.5]], "relaxed_in": "r²SCAN", "starting_structure": "a calculated one from the Alexandria database"}, "ground_state": {"method": "r²SCAN", "program": "our DFT code", "energy_above_hull_meV_per_atom": 121, "magnetic_order": "none"}, "notes_on_the_results": {"notes": ["Within 1.5 eV of the Fermi level the density of states, per eV and atom and averaged over about 0.1 eV, is highest (0.87) at the upper end of that range. Within 1.5 eV of the Fermi level it is lowest (0.42) at −0.25 eV."]}, "run_times": {"this_property": ["Our DFT code, r²SCAN single point with density of states (4 atoms, 576 k-points, 3,600-point k-mesh for the density of states): 29 s on 4 vCPUs (Intel Xeon)."]}}